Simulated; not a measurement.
{"formula": "Pb2CrO4(TeO3)", "space_group": "P2_1/c", "property": "orbital make-up of the electronic states", "method": {"name": "r²SCAN, with Löwdin's projections of the states", "program": "our DFT code", "known_error": "In our tests on 61 crystals, our DFT code and VASP agreed within 0.05 eV on a centre and 1 point on a share nine times in ten, but another choice of orbitals often changes a share by 10 to 60% of itself, and typically moves a centre by 0.1 eV, or by 0.3 for an early metal's d and 0.7 for a metal's p."}, "notes": ["Our DFT code projects the states on free atoms' orbitals, made orthogonal by Löwdin's method, and our own script averages over energy, so counts and shares are approximate.", "A shell's centre is the mean energy of the middle 80% of its filled states, over all its element's atoms, and its marks are the means around their 10% and 90% points. Its count includes its share of the bonds, so a formally empty shell has one too.", "What a shell has below the lowest energy that is counted, as in the 2s bands of N, O and F, is left out, so its count can be short.", "Energies are from the valence-band top, and states are counted down to −12 eV, or −17 for Pb 6s and Te 5s. A shell may have gaps between its marks, so its centre is a mean and needn't be a level. Weight in a distant band can pull a mark far out, and the centre too.", "The shares of the highest filled and the lowest empty state are means over any states that are degenerate with them. Those within 0.3 eV can differ, since a flatter band nearby can outweigh that state.", "The rest of the states lies in shells that aren't named, such as most elements' outer s, or in no orbital, as between the atoms. Most metals' empty p shells aren't projected on, so their neighbours' counts and shares take in part of that weight.", "These states are calculated without spin–orbit coupling, which would split Pb 6p and Te 5p.", "The remaining notes are on the crystal's structure and ground state.", "The gap in r²SCAN is typically 20 to 30% too narrow, by our tests."], "caution": "The crystal's structure or ground state is in some doubt; see the notes after the results.", "structure": {"cell": {"a": 7.621, "b": 10.645, "c": 9.62, "beta": 112.6}, "sites": [["Pb", "4e", 0.1421, 0.1548, 0.4949], ["Pb", "4e", 0.2101, 0.5419, 0.4346], ["Cr", "4e", 0.4774, 0.6216, 0.2024], ["Te", "4e", 0.2025, 0.638, 0.8077], ["O", "4e", 0.0426, 0.5426, 0.8761], ["O", "4e", 0.0619, 0.7113, 0.2848], ["O", "4e", 0.0619, 0.5858, 0.6059], ["O", "4e", 0.3221, 0.7215, 0.0886], ["O", "4e", 0.3419, 0.1016, 0.3491], ["O", "4e", 0.4505, 0.1735, 0.1247], ["O", "4e", 0.3768, 0.016, 0.6964]], "relaxed_in": "r²SCAN", "starting_structure": "a calculated one from the Materials Cloud three-dimensional crystals database, as copied in the data set Massive Atomic Diversity"}, "values": {"filled_shells": {"Pb 6s": {"electrons_per_atom": 1.9, "centre_eV": -5.31, "lower_mark_eV": -7.3, "upper_mark_eV": -0.6}, "Pb 6p": {"electrons_per_atom": 0.9, "centre_eV": -3.04, "lower_mark_eV": -5.1, "upper_mark_eV": -0.9}, "Cr 3d": {"electrons_per_atom": 3.9, "centre_eV": -4.18, "lower_mark_eV": -5.1, "upper_mark_eV": -2.9}, "Te 5s": {"electrons_per_atom": 1.4, "centre_eV": -8.17, "lower_mark_eV": -9.9, "upper_mark_eV": -1.0}, "Te 5p": {"electrons_per_atom": 1.9, "centre_eV": -4.1, "lower_mark_eV": -5.9, "upper_mark_eV": -1.1}, "O 2p": {"electrons_per_atom": 4.8, "centre_eV": -2.65, "lower_mark_eV": -5.3, "upper_mark_eV": -0.9}}, "shares_within_0.3_eV_of_the_valence_band_top_percent": {"O 2p": 68, "Pb 6s": 18, "Pb 6p": 5, "Te 5s": 4, "Te 5p": 3, "Cr 3d": 1, "the rest": 2}, "shares_within_0.3_eV_of_the_conduction_band_bottom_percent": {"Cr 3d": 51, "O 2p": 37, "Pb 6p": 4, "Te 5p": 2, "the rest": 5}, "shares_of_the_highest_filled_state_percent": {"O 2p": 70, "Pb 6s": 17, "Te 5s": 5, "Pb 6p": 3, "Te 5p": 3, "Cr 3d": 1, "the rest": 2}, "shares_of_the_lowest_empty_state_percent": {"Cr 3d": 52, "O 2p": 33, "Te 5p": 5, "Pb 6p": 4, "the rest": 5}}, "ground_state": {"method": "r²SCAN", "program": "our DFT code", "energy_above_hull_meV_per_atom": 0, "magnetic_order": "none"}, "notes_on_the_results": {"notes": ["The remaining notes are on the crystal's structure and ground state.", "The crystal's relaxation moved far from the starting structure."]}, "run_times": {"this_property": ["Our DFT code, r²SCAN single point with density of states (44 atoms, 36 k-points, 336-point k-mesh for the density of states): 2.7 min on 16 vCPUs (AMD EPYC)."]}}